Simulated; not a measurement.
{"formula": "CsTlZnCl4", "space_group": "P2_1/m", "property": "refractive index and optical absorption", "method": {"name": "r²SCAN+rVV10 by independent particles, moved to HSE06's gap, without excitons, local fields, phonons or spin–orbit coupling", "program": "dft", "known_error": "In our tests on 54 crystals with direct gaps over 1.2 eV, it missed the refractive index measured below the gap by 3% on average, while Abbe numbers were about a quarter too high, and absorption near the edge was often only half the measured."}, "notes": ["If p, d or f levels of Tl form a band edge, spin–orbit coupling mixes them, which can brighten a weak or forbidden transition, though not one that parity forbids, and can shrink the spread between polarisations.", "The onsets share the error of HSE06's gap. In our tests on ten halides of Tl or Pb, HSE06 without spin–orbit coupling missed the measured gap by 0.3 eV on average, either way.", "In our tests on five halides of Tl or Pb, HSE06's gap with the coupling was 0.4 to 1.0 eV narrower than the measured one.", "Coordinates of k are in the reciprocal axes of the conventional cell.", "The remaining notes are on the crystal's structure and ground state.", "Without spin–orbit coupling, the gap in r²SCAN+rVV10 of a halide of Tl or Pb is typically about 10% too narrow.", "With spin–orbit coupling a gap in r²SCAN+rVV10 is usually too narrow, so it needn't be nearer the real one than the gap without."], "caution": "Some of these results are doubtful; see the notes after them.", "structure": {"cell": {"a": 6.401, "b": 7.076, "c": 9.503, "beta": 105.54}, "sites": [["Cs", "2e", 0.2535, 0.25, 0.3994], ["Tl", "2e", 0.6647, 0.25, 0.9785], ["Zn", "2e", 0.1148, 0.25, 0.7825], ["Cl", "2e", 0.1707, 0.25, 0.0304], ["Cl", "2e", 0.7617, 0.25, 0.6628], ["Cl", "4f", 0.2785, -0.0097, 0.7252]], "relaxed_in": "r²SCAN+rVV10", "starting_structure": "a calculated one from the Alexandria database"}, "values": {"refractive_index_at_long_wavelengths": 1.81, "electronic_permittivity": 3.29, "refractive_index_at_589_nm": 1.85, "refractive_index_at_589_nm_by_polarisation": {"along b": 1.83, "at 10° from c": 1.86, "at 26° from a": 1.87}, "birefringence_at_long_wavelengths": 0.035, "birefringence_at_589_nm": 0.039, "abbe_number": 31, "onset_of_direct_absorption_at_1_per_μm_eV": 4.85, "onset_above_band_gap_eV": 0.05, "onset_of_direct_absorption_at_10_per_μm_eV": 5.66, "direct_absorption_at_589_nm_per_μm": 0, "efficiency_of_an_ideal_solar_cell_0.5_μm_thick_by_direct_absorption_percent": 0.0}, "ground_state": {"method": "r²SCAN+rVV10", "program": "dft", "energy_above_hull_meV_per_atom": 0, "magnetic_order": "none"}, "notes_on_the_results": {"notes": ["Every transition is moved up by 0.59 eV, which makes the least direct gap 4.83 eV, as in HSE06. The band gap in HSE06 is 4.79 eV, and without phonons nothing is absorbed between the two.", "The transition across r²SCAN+rVV10's least direct gap, at a point near k = (0.5, 0.32, −0.49), is weak: its Kane energy 2|p|²/m is 0.99 eV, as a mean over polarisations. The first transition at that point whose mean Kane energy is 1 eV or more lies 0.70 eV higher.", "Some polarisation reaches 1 per μm at 4.83 eV, and at 5.66 eV all of them do, a spread of 0.83 eV. The first polarisation lies at 3° from a and the last nearly perpendicular to the ab plane, 84° apart.", "Up to 12 eV, the mean ε₂, smoothed by 0.1 eV, has peaks of 4.2 at 6.8 eV and 4.1 at 9.2 eV.", "Spin–orbit coupling, which is left out, narrows the least direct gap by 0.33 eV, and may move the onsets by as much."]}, "run_times": {"this_property": ["HSE06 single point with band energies (14 atoms, 12 k-points, bands at 7 k-points): 14 s on 16 vCPUs (AMD EPYC).", "r²SCAN+rVV10 single point with independent-particle optics (14 atoms, 40 k-points, 135 bands, k·p interpolation between the k-points): 1.9 min on 4 vCPUs (Intel Xeon).", "r²SCAN+rVV10 single point with independent-particle optics (14 atoms, 40 k-points, 1 k-point for the optics, 36 empty bands): 64 s on 4 vCPUs (Intel Xeon).", "Together these used 15 vCPU-minutes."]}}